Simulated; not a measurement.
{"formula": "Ca2Au3Ga2", "space_group": "Cmcm", "property": "Bader charges", "method": {"name": "r²SCAN, with Bader's analysis of the density", "program": "our DFT code", "known_error": "In our tests on over 100 crystals, our DFT code's and VASP's mean charges of an element differed by 0.01 e in the median, and by about 0.3 e at most, in perchlorates, where our DFT code's match a calculation with all the electrons."}, "notes": ["Sites are numbered by element in the order of the structure's list, and are given only where an element's atoms differ by 0.05 e or more.", "A Bader charge is not an oxidation state: in a salt it's usually smaller, and in an alloy it also counts how the atoms share the space.", "Our own script averages the atoms' charges, and gives any maximum of the density on a bond between two like atoms of a non-metal or metalloid to those atoms.", "Electrons between the atoms, as in an electride, count as an atom's unless the density has a maximum there.", "The values leave out spin–orbit coupling."], "structure": {"cell": {"a": 4.235, "b": 19.255, "c": 7.352}, "sites": [["Ca", "4c", 0, 0.0539, 0.25], ["Ca", "4c", 0, 0.8457, 0.25], ["Au", "4c", 0, 0.2222, 0.25], ["Au", "8f", 0, 0.4337, 0.0555], ["Ga", "8f", 0, 0.3064, 0.5548]], "relaxed_in": "r²SCAN", "starting_structure": "a calculated one from the Alexandria database"}, "values": {"mean_charges_e": {"Ca": 1.44, "Au": -1.15, "Ga": 0.28}, "charges_of_unlike_sites_e": {"Ca1": 1.47, "Ca2": 1.42, "Au1": -1.3, "Au2": -1.08}, "mean_basin_volumes_Å3": {"Ca": 14.0, "Au": 29.3, "Ga": 17.0}}, "ground_state": {"method": "r²SCAN", "program": "our DFT code", "energy_above_hull_meV_per_atom": 17, "magnetic_order": "none"}, "run_times": {"this_property": ["Our DFT code, r²SCAN single point with Bader charges (14 atoms, 320 k-points): 18 s on 16 vCPUs (AMD EPYC)."]}}